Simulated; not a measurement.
{"formula": "NaSr3FeO6", "space_group": "R-3c", "property": "refractive index and optical absorption", "method": {"name": "r²SCAN+U by independent particles, moved to HSE06's gap, without excitons, local fields, phonons or spin–orbit coupling", "program": "dft", "known_error": "We have no test on magnets, and in our tests on 54 other crystals with direct gaps over 1.2 eV, it missed the refractive index measured below the gap by 3% on average."}, "notes": ["In a magnet one shift for all transitions is crude, and those within an ion's own shell, which colour many such crystals, are missing.", "The onsets share the error of HSE06's gap. In our tests on 44 magnetic insulators of 3d metals, HSE06 missed the measured gap, mostly an edge of absorption, by 0.7 eV on average, and was usually too wide.", "Coordinates of k are in the reciprocal axes of the conventional cell.", "The remaining notes are on the crystal's structure and ground state.", "In our tests on oxides, the gap in r²SCAN with a U missed measured ones by 0.5 eV on average, and was about as often too wide as too narrow.", "r²SCAN+U can choose the wrong magnetic order, or give one to a crystal that really has none."], "values": {"refractive_index_at_long_wavelengths": 2.2, "electronic_permittivity": 4.82, "refractive_index_at_589_nm": 2.41, "refractive_index_at_589_nm_by_polarisation": {"across c": 2.41, "along c": 2.4}, "birefringence_at_long_wavelengths": 0.014, "birefringence_at_589_nm": 0.009, "abbe_number": null, "onset_of_direct_absorption_at_1_per_μm_eV": 2.74, "onset_above_band_gap_eV": 0.08, "onset_of_direct_absorption_at_10_per_μm_eV": 2.88, "direct_absorption_at_589_nm_per_μm": 0, "efficiency_of_an_ideal_solar_cell_0.5_μm_thick_by_direct_absorption_percent": 8.0}, "structure": {"cell": {"a": 9.488, "c": 11.412}, "sites": [["Na", "6a", 0, 0, 0.25], ["Sr", "18e", 0.3599, 0, 0.25], ["Fe", "6b", 0, 0, 0], ["O", "36f", 0.0202, 0.1721, 0.4034]], "relaxed_in": "r²SCAN+U (U = 2.5 eV on Fe)", "starting_structure": "a guess, made by putting other elements into another crystal's structure, and relaxing or resizing it with learned potentials"}, "ground_state": {"method": "r²SCAN+U", "program": "dft", "energy_above_hull_meV_per_atom": 0, "magnetic_order": "antiferromagnetic"}, "notes_on_the_results": {"notes": ["Every transition is moved up by 1.09 eV, which makes the least direct gap 2.69 eV, as in HSE06. The band gap in HSE06 is 2.66 eV, and without phonons nothing is absorbed between the two.", "The transition across r²SCAN+U's least direct gap, at the zone-boundary point k = (0.5, 0.5, 0), is forbidden or nearly so: its Kane energy 2|p|²/m is under 0.01 eV. The first transition at that point whose mean Kane energy is 1 eV or more lies 2.35 eV higher.", "The polarisations' onsets lie close together: their spread, from where one reaches 1 per μm to where all do, is 0.01 eV.", "Up to 10 eV, the mean ε₂, smoothed by 0.1 eV, has 5 peaks, of which the lowest in energy and the most prominent are 6.0 at 3.5 eV, 7.3 at 5.2 eV, 5.0 at 7.2 eV and 3.1 at 9.3 eV.", "The mean index rises by 0.2754 from 656 to 486 nm, for an Abbe number of 5.1, which doesn't count, since the crystal absorbs at or near those wavelengths.", "Sunlight (AM1.5G) offers 4.4 mA/cm² above the band gap of 2.66 eV, of which a film 500 nm thick on a mirror, with no reflection at its front, absorbs 3.7. With only the radiative loss of a perfect absorber with that gap, a film's efficiency would be 8.0%."]}, "run_times": {"this_property": ["HSE06 single point with band energies (22 atoms, 3×3×3 k-mesh, bands at 3 k-points, spin-polarised): 50 s on 16 vCPUs (AMD EPYC).", "r²SCAN+U single point with independent-particle optics (22 atoms, 128 k-points, 196 bands, k·p interpolation between the k-points, spin-polarised): 61 s on 16 vCPUs (AMD EPYC).", "r²SCAN+U single point with independent-particle optics (22 atoms, 128 k-points, 1 k-point for the optics, 72 empty bands, spin-polarised): 33 s on 16 vCPUs (AMD EPYC).", "Together these used 38 vCPU-minutes."]}}